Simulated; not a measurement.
{"formula": "CdZnS2", "space_group": "Pna2_1", "property": "effective masses", "method": {"name": "r²SCAN without spin–orbit coupling or phonons, as the bare bands' conductivity masses, averaged over each edge's carriers at 300 K", "program": "The DFT code and BoltzTraP2 26.3.1", "known_error": "In our tests against HSE06 with spin–orbit coupling, r²SCAN's mean masses were 8% off for the electrons of 12 semiconductors and 13% off for the holes of nine, which were mostly too light."}, "notes": ["A carrier's mass is the harmonic mean over directions.", "The distance to the next band is the least at one k-point, among the states within 0.1 eV of the edge.", "The remaining notes are on the crystal's structure and ground state.", "The gap in r²SCAN is typically 20 to 30% too narrow, by our tests."], "values": {"electron_mass_mₑ": 0.19, "electron_masses_by_direction_mₑ": {"along c": 0.18, "along b": 0.19, "along a": 0.2}, "electron_density_of_states_mass_mₑ": 0.18, "effective_density_of_conduction_states_at_300_K_per_cm3": 2e+18, "conduction_bottom_at": "Γ", "distance_to_the_next_conduction_band_eV": 1.2, "hole_mass_mₑ": 1.2, "hole_masses_by_direction_mₑ": {"along a": 1.0, "along b": 1.1, "along c": 1.5}, "hole_density_of_states_mass_mₑ": 1.7, "effective_density_of_valence_states_at_300_K_per_cm3": 5.6e+19, "valence_top_at": "Γ", "distance_to_the_next_valence_band_eV": 0.0}, "structure": {"cell": {"a": 6.866, "b": 7.988, "c": 6.5}, "sites": [["Cd", "4a", 0.0876, 0.1235, 0], ["Zn", "4a", 0.0781, 0.6261, -0.0003], ["S", "4a", 0.0678, 0.6115, 0.6402], ["S", "4a", 0.097, 0.1386, 0.6083]], "relaxed_in": "r²SCAN", "starting_structure": "a calculated one from the Alexandria database"}, "ground_state": {"method": "r²SCAN", "program": "dft", "energy_above_hull_meV_per_atom": 6, "magnetic_order": "none"}, "run_times": {"this_property": ["r²SCAN single point with band energies, 6 runs (16 atoms, 36 k-points): from 12 s (bands at 36 k-points) to 37 s (bands at 320 k-points) on 16 vCPUs (AMD EPYC), summing to 2.6 min.", "BoltzTraP2, band interpolation and Boltzmann transport (16 atoms, 5 bands, 421 irreducible k-points): 11 s on 4 vCPUs (AMD EPYC).", "Together these used 42 vCPU-minutes."]}}